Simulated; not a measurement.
{"formula": "YAg2ScS4", "space_group": "P2/m", "property": "electronic permittivity and Born charges", "method": {"name": "HSE06 perturbation theory, with the ions held, on the structure from r²SCAN", "program": "dft", "known_error": "In our tests of HSE06 on 19 crystals without moments, the electronic permittivity was typically 2% from the measured one, and at worst 35% too low."}, "notes": ["The indices and the reflectance, at normal incidence, hold well below the gap and above the vibrations, and the polarisability is by Clausius and Mossotti's relation. A single permittivity is a mean over directions, and the single index and the reflectance follow from the mean electronic permittivity. The principal indices are listed lowest first, and the birefringence is their spread.", "Tensors have x along a and y in the plane of a and b, and a Born tensor is that of the atom at its site's listed position, with a row for each direction of the field. An element's sites are numbered in the structure's order.", "The remaining notes are on the crystal's structure and ground state.", "r²SCAN puts Cu's and Ag's filled d levels too high, so such a compound's gap is typically 0.6 to 1.1 eV too narrow, and can close."], "caution": "Some of these results are doubtful; see the notes after them.", "structure": {"cell": {"a": 6.747, "b": 3.89, "c": 6.716, "beta": 111.45}, "sites": [["Ag", "1a", 0, 0, 0], ["Ag", "1e", 0.5, 0.5, 0], ["Y", "1f", 0, 0.5, 0.5], ["Sc", "1g", 0.5, 0, 0.5], ["S", "2m", 0.2641, 0, 0.7333], ["S", "2n", 0.2598, 0.5, 0.269]], "relaxed_in": "r²SCAN", "starting_structure": "a calculated one from the Alexandria database"}, "values": {"electronic_permittivity": 6.75, "refractive_index": 2.6, "principal_refractive_indices": [2.529, 2.611, 2.655], "birefringence": 0.127, "reflectance_below_the_gap": 0.197, "electronic_polarisability_Å3_per_formula_unit": 25.7, "electronic_permittivity_tensor": [[6.81, 0, 0.06], [0, 7.05, 0], [0.06, 0, 6.4]], "born_charges_e": [{"site": "Ag1", "mean": 1.52, "tensor": [[1.49, 0, 0.06], [0, 1.53, 0], [0.04, 0, 1.53]]}, {"site": "Ag2", "mean": 1.43, "tensor": [[1.3, 0, -0.1], [0, 1.47, 0], [-0.12, 0, 1.51]]}, {"site": "Y", "mean": 3.82, "tensor": [[4.46, 0, 0.2], [0, 4.12, 0], [0.14, 0, 2.87]]}, {"site": "Sc", "mean": 3.89, "tensor": [[4.17, 0, -0.14], [0, 4.51, 0], [-0.14, 0, 2.97]]}, {"site": "S1", "mean": -2.63, "tensor": [[-2.97, 0, 0.11], [0, -2.73, 0], [0.16, 0, -2.2]]}, {"site": "S2", "mean": -2.69, "tensor": [[-2.74, 0, -0.12], [0, -3.09, 0], [-0.12, 0, -2.25]]}]}, "ground_state": {"method": "r²SCAN", "program": "dft", "energy_above_hull_meV_per_atom": 45, "magnetic_order": "none"}, "notes_on_the_results": {"notes": ["Those differ slightly, which adds to the error of any difference between the runs, and can by itself fail a check.", "The field's k-mesh was a little too coarse. So HSE06's response is corrected by two thirds of the change that r²SCAN shows from that mesh to a converged one, since HSE06's electronic permittivity changed by about that share in our tests. Uncorrected, the mean electronic permittivity is 6.55.", "The structure's stability wasn't tested in HSE06. In r²SCAN a vibration at Γ is imaginary, at 22i cm⁻¹."]}, "run_times": {"this_property": ["HSE06 single point (8 atoms, 32 k-points): 14 s on 16 vCPUs (Intel Xeon).", "HSE06 DFPT permittivity and Born charges with their ground state (8 atoms, 32 k-points): 4.6 min on 16 vCPUs (AMD EPYC).", "r²SCAN DFPT permittivity and Born charges with their ground state (8 atoms, 32 k-points): 2.1 min on 4 vCPUs (Intel Xeon).", "r²SCAN DFPT permittivity and Born charges with their ground state (8 atoms, 96 k-points, further k-points of its own for the field's response): 23 s on 16 vCPUs (AMD EPYC).", "Together these used 92 vCPU-minutes."]}}